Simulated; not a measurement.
{"formula": "Pr(SO4)Cl", "space_group": "P2_1/c", "property": "electronic permittivity and Born charges", "method": {"name": "HSE06 perturbation theory, with the ions held, on the structure from r²SCAN", "program": "our DFT code", "known_error": "In our tests of HSE06 on 19 crystals without moments, the electronic permittivity was typically 2% from the measured one, and at worst 35% too low, but no tested crystal had 4f in the core."}, "notes": ["The indices and the reflectance, at normal incidence, hold well below the gap and above the vibrations, and the polarisability is by Clausius and Mossotti's relation. A single permittivity is a mean over directions, and the single index and the reflectance follow from the mean electronic permittivity. The principal indices are listed lowest first, and the birefringence is their spread.", "Tensors have x along a and y in the plane of a and b, and a Born tensor is that of the atom at its site's listed position, with a row for each direction of the field. An element's sites are numbered in the structure's order.", "The structure's stability wasn't tested in HSE06.", "The remaining notes are on the crystal's structure and ground state.", "Pr is calculated as trivalent, with its 4f electrons held in the core, so their moment and levels are left out. Its PAW file is pslibrary's, regenerated with an added f projector that was set by agreement with VASP.", "Pr's filled 4f level can really lie above the anions' bands, and narrow the gap greatly.", "The gap in r²SCAN is usually too narrow, unless a real 4f level lies inside it."], "structure": {"cell": {"a": 6.702, "b": 8.12, "c": 8.584, "beta": 114.07}, "sites": [["Pr", "4e", 0.1141, 0.1954, 0.2243], ["S", "4e", 0.278, 0.583, 0.0652], ["Cl", "4e", 0.2324, 0.0358, 0.9717], ["O", "4e", 0.1273, 0.6854, 0.112], ["O", "4e", 0.1768, 0.5821, 0.8726], ["O", "4e", 0.2892, 0.0877, 0.6236], ["O", "4e", 0.494, 0.6573, 0.1266]], "relaxed_in": "r²SCAN", "starting_structure": "a calculated one from the Materials Project"}, "values": {"electronic_permittivity": 3.01, "refractive_index": 1.74, "principal_refractive_indices": [1.721, 1.734, 1.753], "birefringence": 0.031, "reflectance_below_the_gap": 0.072, "electronic_polarisability_Å3_per_formula_unit": 10.2, "electronic_permittivity_tensor": [[2.96, 0, -0.01], [0, 3.07, 0], [-0.01, 0, 3.0]], "born_charges_e": [{"site": "Pr", "mean": 4.14, "tensor": [[3.97, -0.08, -0.06], [0.18, 4.33, -0.3], [-0.11, -0.26, 4.1]]}, {"site": "S", "mean": 3.99, "tensor": [[4.36, 0.33, 0.29], [0.01, 3.86, -0.05], [0.4, 0.1, 3.75]]}, {"site": "Cl", "mean": -1.18, "tensor": [[-0.83, -0.13, 0.17], [-0.14, -1.37, -0.16], [0.19, -0.11, -1.33]]}, {"site": "O1", "mean": -1.72, "tensor": [[-2.26, 0.63, 0.42], [0.65, -1.49, -0.03], [0.46, -0.09, -1.41]]}, {"site": "O2", "mean": -1.78, "tensor": [[-1.18, 0.26, -0.15], [0.27, -1.6, -0.11], [-0.22, -0.15, -2.54]]}, {"site": "O3", "mean": -1.69, "tensor": [[-1.24, 0.55, 0.19], [0.48, -2.56, -0.53], [0.17, -0.47, -1.26]]}, {"site": "O4", "mean": -1.77, "tensor": [[-2.83, -0.67, -0.85], [-0.6, -1.17, -0.26], [-0.89, -0.3, -1.32]]}]}, "ground_state": {"method": "r²SCAN", "program": "our DFT code", "energy_above_hull_meV_per_atom": 0, "magnetic_order_without_4f_moments": "none"}, "run_times": {"this_property": ["Our DFT code, HSE06 single point (28 atoms, 6 k-points): 90 s on 16 vCPUs (Intel Xeon).", "Our DFT code, HSE06 DFPT permittivity and Born charges with their ground state (28 atoms, 6 k-points): 8.5 min on 16 vCPUs (Intel Xeon).", "Together these used 2.7 vCPU-hours."]}}